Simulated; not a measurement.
{"formula": "Zr4C3", "space_group": "C2/m", "property": "electron–phonon coupling and superconductivity", "method": {"name": "Harmonic phonons and their coupling to the electrons by linear response in r²SCAN, without spin–orbit coupling, and then the isotropic Eliashberg equations, with an assumed μ* of 0.13, the conventional value (arXiv:cond-mat/9604124), which we take at the phonons' root mean square energy", "program": "dft", "known_error": "In our tests on 39 superconductors it gave 0.3 to 5.5 times the measured transition temperature, and typically 1.3 times, on 20 its λ was typically 1.5 times the value inferred from experiment, and a few metals that hardly superconduct, or don't, got transitions of up to 12 K."}, "notes": ["The mesh of phonons stands for a supercell 13 Å wide. The electrons' smearing of 0.4 eV, with which the phonons were calculated, can hide a weak charge-density wave. For the sums over the Fermi surface, the phonons and their coupling were interpolated onto a much denser mesh.", "The anisotropic transition temperature is from equations that let the gap vary over the Fermi surface, and follow the density of states away from the Fermi level.", "With an eighth of the points on the mesh for the Fermi surface, λ comes out within 1%. The full mesh's density of states is within 3% of the converged one. The phonons' own mesh wasn't refined. At q = (0, 0, 0.5), q = (0.5, 0.5, 0) and q = (1, 0, −0.5) in the reciprocal axes of the cell that is given, where a distortion would double the primitive cell, the phonons are merely interpolated, so an instability there could be missed.", "A transition temperature of zero means that none was found down to 0.1 K."], "values": {"electron_phonon_coupling_lambda": 0.32, "lambda_by_the_element_that_moves": {"Zr": 0.19, "C": 0.13}, "three_lowest_branches_share_of_lambda_percent": 17, "most_strongly_coupled_share_of_the_zone_that_gives_half_of_lambda_percent": 42, "superconducting_temperature_K": 0.0, "superconducting_temperature_at_other_mu_star_K": {"0.10": 0.28, "0.16": 0}, "superconducting_temperature_anisotropic_K": 0.11, "sommerfeld_coefficient_with_phonon_enhancement_mJ_per_K2_per_mol_of_formula_units": 6.8, "states_of_both_spins_at_fermi_level_per_eV_per_atom": 0.31, "plasma_energy_eV": 3.3, "root_mean_square_fermi_speed_1e6_m_per_s": 0.44, "coupling_weighted_logarithmic_mean_phonon_energy_meV": 34, "coupling_weighted_root_mean_square_phonon_energy_meV": 43, "lambda_times_mean_square_phonon_energy_meV2": 590, "phonon_energy_below_which_half_of_lambda_lies_meV": 30, "highest_phonon_energy_meV": 76}, "structure": {"cell": {"a": 12.284, "b": 3.345, "c": 5.713, "beta": 117.31}, "sites": [["Zr", "4i", 0.1315, 0, 0.4598], ["Zr", "4i", 0.3724, 0, 0.0298], ["C", "2a", 0, 0, 0], ["C", "4i", 0.2597, 0, 0.2652]], "relaxed_in": "r²SCAN", "starting_structure": "a calculated one from the Alexandria database"}, "ground_state": {"method": "r²SCAN", "program": "dft", "energy_above_hull_meV_per_atom": 116, "magnetic_order": "none"}, "run_times": {"this_property": ["r²SCAN single point, 2 runs (7 atoms): 8 s (96 k-points) and 34 s (800 k-points) on 4 vCPUs (Intel Xeon).", "r²SCAN relaxation (7 atoms, 384 k-points, 3 steps): 4 s on 16 vCPUs (AMD EPYC).", "r²SCAN DFPT electron–phonon coupling with its ground state, Boltzmann resistivity and Eliashberg equations (7 atoms, 432 k-points, 16-point q-mesh, 8,192-point fine k- and q-mesh): 42 min on 60 vCPUs (Intel Xeon).", "Together these used 42 vCPU-hours."]}}